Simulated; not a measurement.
{"formula": "Ir2S3", "space_group": "R-3c", "property": "refractive index and optical absorption", "method": {"name": "r²SCAN by independent particles, moved to HSE06's gap, without excitons, local fields, phonons or spin–orbit coupling", "program": "dft", "known_error": "In our tests on 54 crystals with direct gaps over 1.2 eV, it missed the refractive index measured below the gap by 3% on average, while Abbe numbers were about a quarter too high, and absorption near the edge was often only half the measured."}, "notes": ["If p, d or f levels of Ir form a band edge, spin–orbit coupling mixes them, which can brighten a weak or forbidden transition, though not one that parity forbids.", "The onsets share the error of HSE06's gap. In our tests on nine compounds of Pd, Pt or Ir without moments, none an oxide, fluoride or chloride, HSE06 missed the measured gap by 0.3 eV on average, either way.", "Coordinates of k are in the reciprocal axes of the conventional cell.", "The remaining notes are on the crystal's structure and ground state.", "The gap in r²SCAN is typically 20 to 30% too narrow, by our tests."], "caution": "Some of these results are doubtful; see the notes after them.", "values": {"refractive_index_at_long_wavelengths": 3.72, "electronic_permittivity": 13.8, "refractive_index_at_589_nm": 4.54, "refractive_index_at_589_nm_by_polarisation": {"across c": 4.49, "along c": 4.64}, "birefringence_at_long_wavelengths": 0.035, "birefringence_at_589_nm": 0.148, "abbe_number": null, "onset_of_direct_absorption_at_1_per_μm_eV": 2.2, "onset_above_band_gap_eV": 0.17, "onset_of_direct_absorption_at_10_per_μm_eV": 2.37, "direct_absorption_at_589_nm_per_μm": 0, "efficiency_of_an_ideal_solar_cell_0.5_μm_thick_by_direct_absorption_percent": 16.8}, "structure": {"cell": {"a": 5.999, "c": 15.771}, "sites": [["Ir", "12c", 0, 0, 0.1483], ["S", "18e", 0.2969, 0, 0.25]], "relaxed_in": "r²SCAN", "starting_structure": "a calculated one from the Materials Project"}, "ground_state": {"method": "r²SCAN", "program": "dft", "energy_above_hull_meV_per_atom": 0, "magnetic_order": "none"}, "notes_on_the_results": {"notes": ["Every transition is moved up by 0.74 eV, which makes the least direct gap 2.18 eV, as in HSE06. The band gap in HSE06 is 2.03 eV, and without phonons nothing is absorbed between the two.", "The transition across r²SCAN's least direct gap, at a point near k = (0.17, 0.22, 0.93), is weak: its Kane energy 2|p|²/m is 0.05 eV, as a mean over polarisations (0.06 across c and 0.03 along c). The first transition at that point whose mean Kane energy is 1 eV or more lies 1.19 eV higher.", "The polarisations' onsets lie close together: their spread, from where one reaches 1 per μm to where all do, is 0.03 eV.", "Up to 9 eV, the mean ε₂, smoothed, has peaks of 18 at 2.9 eV and 19 at 3.8 eV.", "The mean index rises by 1.4410 from 656 to 486 nm, for an Abbe number of 2.5, which doesn't count, since the crystal absorbs at or near those wavelengths.", "Sunlight (AM1.5G) offers 13.9 mA/cm² above the band gap of 2.03 eV, of which a film 500 nm thick on a mirror, with no reflection at its front, absorbs 10.6 by direct transitions. With only the radiative loss of a perfect absorber with that gap, a film's efficiency would be 16.8%.", "Spin–orbit coupling, which is left out, narrows the least direct gap by 0.07 eV, and may move the onsets by as much."]}, "run_times": {"this_property": ["HSE06 single point with band energies (10 atoms, 108 k-points, bands at 5 k-points): 27 s on 16 vCPUs (AMD EPYC).", "r²SCAN single point with independent-particle optics, 2 runs (10 atoms, 100 k-points): 9 s (1 k-point for the optics, 34 empty bands) and 3.3 min (54 empty bands) on 4 vCPUs (AMD EPYC).", "Together these used 21 vCPU-minutes."]}}